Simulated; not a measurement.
{"formula": "CsSbS2", "space_group": "P2_1/c", "property": "spin–orbit splittings at the band edges", "method": {"name": "r²SCAN with spin–orbit coupling", "program": "dft", "known_error": "In our tests on 11 semiconductors with no atom heavier than tellurium, r²SCAN's split-off energies were typically 5% under the measured ones (in Carrier and Wei, arXiv:cond-mat/0403409), while its gaps are usually too narrow, and its spin splittings have had only one test against measurement (Sakano et al., arXiv:1205.3005)."}, "notes": ["The bands, and so the gap, were made self-consistent with spin–orbit coupling, with no atom moved.", "The crystal has an inversion, which with time reversal keeps every level twofold, so no band's spins are split.", "Coordinates of k are in the reciprocal axes of the conventional cell.", "The remaining notes are on the crystal's structure and ground state.", "The gap in r²SCAN+rVV10 is typically 20 to 30% too narrow, by our tests."], "values": {"r²SCAN_gap_without_the_coupling_eV": 2.18, "r²SCAN_gap_with_the_coupling_eV": 2.15, "valence_top_at": "near k = (0.02, 0, 0.38)", "conduction_bottom_at": "near k = (0.29, 0, 0)", "valence_spin_splitting_meV": 0, "valence_spin_splitting_coefficient_α_eV_Å": 0, "conduction_spin_splitting_meV": 0, "conduction_spin_splitting_coefficient_α_eV_Å": 0}, "structure": {"cell": {"a": 7.539, "b": 9.802, "c": 7.121, "beta": 102.32}, "sites": [["Cs", "4e", 0.1564, 0.0688, 0.2896], ["Sb", "4e", 0.4059, 0.6675, 0.3617], ["S", "4e", 0.1849, 0.7452, 0.547], ["S", "4e", 0.3174, 0.0655, 0.8019]], "relaxed_in": "r²SCAN+rVV10", "starting_structure": "a measured one from the Crystallography Open Database"}, "ground_state": {"method": "r²SCAN+rVV10", "program": "dft", "energy_above_hull_meV_per_atom": 0, "magnetic_order": "none"}, "notes_on_the_results": {"notes": ["Without the coupling, neither edge is a threefold level that lies clear of the other bands, so no split-off energy is given."]}, "run_times": {"this_property": ["r²SCAN single point (16 atoms, 20 k-points): 7 s on 4 vCPUs (AMD EPYC).", "r²SCAN single point (16 atoms, 90 k-points): 12 s on 16 vCPUs (Intel Xeon).", "r²SCAN single point with band energies, 2 runs (16 atoms, 20 k-points): 7 s (bands at 61 k-points) and 12 s (bands at 66 k-points) on 16 vCPUs.", "r²SCAN single point with band energies (16 atoms, 20 k-points, bands at 15 k-points): 11 s on 4 vCPUs (AMD EPYC).", "r²SCAN+SOC single point with band energies (16 atoms, 20 k-points, with a search for the band edges over many further k-points): 29 s on 16 vCPUs (Intel Xeon).", "Together these used 17 vCPU-minutes."]}}